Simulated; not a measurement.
{"formula": "Ag5SbS4", "space_group": "Cmc2_1", "property": "relaxed structure and ground state", "method": {"name": "r²SCAN+D4", "program": "dft", "in_general": "The crystal is relaxed with density functional theory in a plane-wave PAW code, using r²SCAN+D4, with spin. That is r²SCAN, a meta-GGA functional, with the D4 correction for dispersion forces. DFT starts from a learned potential's guess (PET-MAD or PET-OMat) where that lies near the starting structure, and from the starting structure too where the guess goes far. A few collinear magnetic orders are tried wherever a moment survives, and the relaxation keeps the starting symmetry unless such an order lowers it. All this is at 0 K, for perfectly ordered crystals, without zero-point energy, spin–orbit coupling or a Hubbard U. D4 adds an attraction between pairs of atoms, whose strength goes by their elements, their numbers of neighbours and their estimated charges, and a term for triples. For many elements the pairs' strength can change abruptly with the number of neighbours, which put steps of up to 40 meV per atom in the energies of their measured crystals as we scaled the cells. Such steps turned up with Be, Na, Mg, K, Ca, Cr, Mn, Fe, Co, Ni, Rb, Sr, Tc, Ru, Pd, In, Sn, Cs, Ba, Eu, Re, Os, Tl and Pb, though seldom with some of them. Smaller ones, of up to about 7 meV per atom, also turned up with some of the other elements, most often Mo and W."}, "values": {"volume_Å3_per_atom": 20.69, "density_g_per_cm3": 6.34, "formation_energy_eV_per_atom": -0.185, "band_gap_eV": 1.07, "least_direct_gap_eV": 1.07, "magnetic_order": "none"}, "structure": {"cell": {"a": 7.778, "b": 12.322, "c": 8.634}, "sites": [["Ag", "4a", 0, 0.1461, 0], ["Ag", "8b", 0.1917, 0.059, 0.3364], ["Ag", "8b", 0.1832, 0.3755, 0.152], ["Sb", "4a", 0, 0.3275, 0.5635], ["S", "4a", 0, 0.0296, 0.6394], ["S", "4a", 0, 0.4852, 0.961], ["S", "8b", 0.2315, 0.265, 0.3932]], "relaxed_in": "r²SCAN+D4", "starting_structure": "a measured one from the Crystallography Open Database", "before_relaxation": {"space_group": "Cmc2_1", "cell": {"a": 7.833, "b": 12.458, "c": 8.527}, "sites": [["Ag", "4a", 0, 0.1451, 0], ["Ag", "8b", 0.1861, 0.0648, 0.3393], ["Ag", "8b", 0.1856, 0.3769, 0.1554], ["Sb", "4a", 0, 0.3309, 0.5687], ["S", "4a", 0, 0.0276, 0.6461], ["S", "4a", 0, 0.4858, 0.964], ["S", "8b", 0.2294, 0.267, 0.4008]]}}, "measured": ["Measured at an unlisted temperature: a = 7.833 Å, b = 12.458 Å and c = 8.527 Å (Leitl et al., Mineralogical Magazine, 2009; COD 9013429). The relaxed volume is 0.6% smaller. In the measured cell, the relaxed fractional coordinates put every atom within 0.09 Å of its measured place."], "notes_on_the_results": {"notes": ["Relaxed Ag₅SbS₄: space group Cmc2_1, 20 atoms in the primitive cell, 20.69 Å³ per atom, 6.34 g/cm³", "Neighbours: Ag1 has 3 S (1 at 2.48 and 2 at 2.53 Å) and 2 Ag at 3.26 Å [AgS₃ trigonal plane]. Ag2 has 4 S (3 at 2.51 to 2.68 and 1 at 3.03 Å) and 4 Ag at 2.93 to 3.26 Å. Ag3 has 4 S at 2.52 to 2.90 Å and 3 Ag (1 at 2.85, 1 at 2.93 and 1 at 3.00 Å) [AgS₄, with angles of 87 to 154°; 1 more S at 3.48 Å]. Sb has 3 S (2 at 2.45 and 1 at 2.47 Å) [SbS₃ trigonal pyramid]. S1 has 7 Ag at 2.48 to 3.03 Å. S2 and S3 have 1 Sb at 2.45 to 2.47 Å and 4 Ag at 2.52 to 2.90 Å. The shortest Ag–Sb distance is 3.59 Å.", "Formation energy: −0.185 eV per atom, from fcc Ag (space group Fm-3m), rhombohedral Sb (space group R-3m) and orthorhombic S₈ (space group Fddd).", "Magnetism: no moments survive from a start with parallel spins.", "Band gap (r²SCAN+D4): 1.07 eV, direct, at Γ."]}, "run_times": {"this_calculation": ["r²SCAN+D4 single point, 2 runs (20 atoms): 49 s (3×3×3 k-mesh, spin-polarised) and 58 s (90 k-points) on 4 vCPUs (Intel Xeon).", "r²SCAN+D4 relaxation (20 atoms, 3×3×3 k-mesh, 8 steps): 22 s on 16 vCPUs (AMD EPYC).", "r²SCAN+D4 single point with band energies (20 atoms, 36 k-points, bands at 54 k-points): 23 s on 16 vCPUs (Intel Xeon).", "r²SCAN+D4 single point with band energies (20 atoms, 36 k-points, bands at 11 k-points): 45 s on 4 vCPUs (Intel Xeon).", "Together these used 22 vCPU-minutes."]}}